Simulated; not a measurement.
{"formula": "C6H10Cl2N2", "space_group": "P-1", "property": "electric field gradients and quadrupole couplings", "method": {"name": "r²SCAN+rVV10", "program": "dft", "known_error": "In our tests on 74 crystals, 83 quadrupole couplings of various elements lay typically 10% from the measured ones, and within 25% four times in five, though small ones can be far off."}, "notes": ["The gradients are for atoms at rest. Vzz is the tensor's principal value of largest size. A coupling is the size of eQVzz/h, for the isotope's tabulated quadrupole moment Q (Stone, IAEA, INDC(NDS)-0833, 2021). A site's number counts its element's sites in the structure's order.", "Our tests had no ²H, and no ¹⁴N in a molecule. Where water or a CH₃, NH₃ or NH₄ group turns, a measured coupling is an average, and can be far smaller.", "The remaining notes are on the crystal's structure and ground state.", "In a crystal of molecules, the gap in r²SCAN+rVV10 was typically 35 to 45% narrower than by G₀W₀ in our tests."], "caution": "Some of these results are doubtful; see the notes after them.", "structure": {"cell": {"a": 7.02, "b": 7.266, "c": 8.76, "alpha": 79.04, "beta": 70.16, "gamma": 69.4}, "sites": [["C", "2i", 0.2007, 0.1285, 0.0816], ["C", "2i", 0.2323, 0.1002, 0.3672], ["C", "2i", 0.2363, 0.0141, 0.236], ["C", "2i", 0.2612, 0.9833, 0.5061], ["C", "2i", 0.2675, 0.8115, 0.2508], ["C", "2i", 0.2947, 0.7013, 0.3923], ["H", "2i", 0.0371, 0.1513, 0.0829], ["H", "2i", 0.1064, 0.4248, 0.1325], ["H", "2i", 0.2042, 0.2569, 0.3651], ["H", "2i", 0.2326, 0.3798, 0.9356], ["H", "2i", 0.2586, 0.0404, 0.6127], ["H", "2i", 0.2693, 0.7401, 0.1522], ["H", "2i", 0.3046, 0.0444, 0.9768], ["H", "2i", 0.3101, 0.709, 0.6226], ["H", "2i", 0.3156, 0.545, 0.4136], ["H", "2i", 0.3727, 0.3201, 0.0714], ["N", "2i", 0.2311, 0.3248, 0.0542], ["N", "2i", 0.2909, 0.7893, 0.5148], ["Cl", "2i", 0.1493, 0.3879, 0.7116], ["Cl", "2i", 0.3656, 0.7048, 0.8513]], "relaxed_in": "r²SCAN+rVV10", "starting_structure": "a measured one from the Crystallography Open Database"}, "values": {"sites": {"C1": {"Vzz_1e21_V_per_m2": 3.44, "asymmetry": 0.41}, "C2": {"Vzz_1e21_V_per_m2": 2.89, "asymmetry": 0.21}, "C3": {"Vzz_1e21_V_per_m2": 3.94, "asymmetry": 0.23}, "C4": {"Vzz_1e21_V_per_m2": -3.55, "asymmetry": 0.79}, "C5": {"Vzz_1e21_V_per_m2": 3.09, "asymmetry": 0.3}, "C6": {"Vzz_1e21_V_per_m2": -3.61, "asymmetry": 0.82}, "H1": {"Vzz_1e21_V_per_m2": 2.46, "asymmetry": 0.08, "isotope": "2H", "quadrupole_coupling_size_MHz": 0.17, "highest_NQR_line_MHz": 0.131}, "H2": {"Vzz_1e21_V_per_m2": 2.3, "asymmetry": 0.02, "isotope": "2H", "quadrupole_coupling_size_MHz": 0.159, "highest_NQR_line_MHz": 0.12}, "H3": {"Vzz_1e21_V_per_m2": 2.82, "asymmetry": 0.08, "isotope": "2H", "quadrupole_coupling_size_MHz": 0.195, "highest_NQR_line_MHz": 0.15}, "H4": {"Vzz_1e21_V_per_m2": 2.65, "asymmetry": 0.02, "isotope": "2H", "quadrupole_coupling_size_MHz": 0.183, "highest_NQR_line_MHz": 0.138}, "H5": {"Vzz_1e21_V_per_m2": 2.66, "asymmetry": 0.05, "isotope": "2H", "quadrupole_coupling_size_MHz": 0.184, "highest_NQR_line_MHz": 0.14}, "H6": {"Vzz_1e21_V_per_m2": 2.7, "asymmetry": 0.07, "isotope": "2H", "quadrupole_coupling_size_MHz": 0.187, "highest_NQR_line_MHz": 0.143}, "H7": {"Vzz_1e21_V_per_m2": 2.61, "asymmetry": 0.08, "isotope": "2H", "quadrupole_coupling_size_MHz": 0.18, "highest_NQR_line_MHz": 0.139}, "H8": {"Vzz_1e21_V_per_m2": 2.66, "asymmetry": 0.12, "isotope": "2H", "quadrupole_coupling_size_MHz": 0.184, "highest_NQR_line_MHz": 0.144}, "H9": {"Vzz_1e21_V_per_m2": 2.79, "asymmetry": 0.08, "isotope": "2H", "quadrupole_coupling_size_MHz": 0.193, "highest_NQR_line_MHz": 0.148}, "H10": {"Vzz_1e21_V_per_m2": 2.49, "asymmetry": 0.03, "isotope": "2H", "quadrupole_coupling_size_MHz": 0.172, "highest_NQR_line_MHz": 0.13}, "N1": {"Vzz_1e21_V_per_m2": 2.76, "asymmetry": 0.13, "isotope": "14N", "quadrupole_coupling_size_MHz": 1.36, "highest_NQR_line_MHz": 1.07}, "N2": {"Vzz_1e21_V_per_m2": 1.81, "asymmetry": 0.1, "isotope": "14N", "quadrupole_coupling_size_MHz": 0.895, "highest_NQR_line_MHz": 0.693}, "Cl1": {"Vzz_1e21_V_per_m2": 2.47, "asymmetry": 0.91, "Vzz_axis": "towards a neighbouring H", "isotope": "35Cl", "quadrupole_coupling_size_MHz": 4.87, "highest_NQR_line_MHz": 2.75}, "Cl2": {"Vzz_1e21_V_per_m2": 3.23, "asymmetry": 0.51, "Vzz_axis": "at 17° to the line to its nearest atom, an H", "isotope": "35Cl", "quadrupole_coupling_size_MHz": 6.38, "highest_NQR_line_MHz": 3.33}}}, "ground_state": {"method": "r²SCAN+rVV10", "program": "dft", "energy_above_hull_meV_per_atom": 167, "magnetic_order": "none"}, "notes_on_the_results": {"notes": ["By Löwdin's projections, Cl1's p orbital along the axis of Vzz holds 1.86 electrons, and the two across it 1.93 each on average; Cl2's p orbital along the axis of Vzz holds 1.84 electrons, and the two across it 1.93 each on average. These counts move charge from anions to cations, so they compare only between sites with like neighbours, and to about 0.03 electron. In our tests an imbalance of under 0.2 electron followed the gradient poorly.", "Where the asymmetry is near 1, Vzz's sign and axis say little.", "The remaining notes are on the crystal's structure and ground state.", "Its volume ends 5% smaller than in the measured structure from which it began. The calculation leaves out thermal and zero-point expansion.", "Another structure of this formula, a measured one (COD 7101077) in space group P-1 too, made of separate Cl and C₆H₁₀N₂ groups whose atoms are bonded differently, lies 20 meV per atom below the crystal."]}, "run_times": {"this_property": ["r²SCAN+rVV10 single point with electric field gradients (40 atoms, 120 k-points): 24 s on 16 vCPUs (Intel Xeon).", "r²SCAN+rVV10 single point (40 atoms, 120 k-points): 16 s on 16 vCPUs (AMD EPYC).", "Together these used 11 vCPU-minutes."]}}